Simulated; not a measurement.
{"material": "amorphous SiO₂/largely crystalline HfO₂ with an oxide layer of 75% Ge and 25% Ca", "family": "dipole layers between amorphous silica and largely crystalline hafnia", "design": {"dopant": "Ge", "codopant": "Ca", "share": 25}, "added_cations_1e14_per_cm2": {"Ca": 1.81, "Ge": 5.44}, "method": "Learned potentials made this structure. NEP89 quenched the two films, and PET-MAD relaxed them, and then, with every mass set to 25 u, melted the middle of the stack at 5000 K, held it at 3200 K for 4.5 ps, cooled it to 1400 K in 9 ps and then to 100 K, and relaxed it. r²SCAN at 500 eV (PAW, Γ point, dipole correction) then relaxed it for up to 12 steps, towards 0.12 eV/Å. Atoms tagged 0 stayed where the potentials put them, and those tagged 2 moved as one body. The undoped stacks' and crystalline oxides' values were calculated beforehand in the DFT code, with the same PAW files. A threshold shift is the vacuum step of a blank, which is the same stack with a layer of HfO₂, less this stack's.", "check_against_measurements": "This method missed its check: for six elements, differences between mean shifts were 0.32 V off, where 0.25 was allowed and predicting no change gives 0.44. That supports a large change's direction, and not its size. The other quantities are unchecked. No measured shift was compared for Ca. No measured shift was compared for Ge.", "limits": "There is no silicon channel, gate metal or fixed charge, and the layer was put at the interface by hand. The potentials have no explicit long-range electrostatics. PET-MAD's energies favour large dipoles more than r²SCAN's do, so it probably exaggerates differences between layers. The slab's free faces can set its gap. The melt's height is fixed by an assumed volume for each oxide, which the added thickness mostly repeats.", "note": "This is one small glass. Its step scatters from glass to glass by 0.6 to 1.2 V, depending on the layer, so only the mean of many is a prediction. A state's shares are as the DFT code divides it among the atoms, and another division would give other shares.", "zero_of_the_shifts": "The blank only adds HfO₂ to HfO₂, which should shift nothing, yet its vacuum step lies 0.26 ± 0.05 V from that of the stack with no layer, for an unknown cause. So the zero of these shifts is unsure by about that much, and those from the blank were mostly more negative than the measured ones. This layer's mean shift is negative from the blank and positive from the stack with no layer, so the calculation doesn't show which way it moves a threshold.", "threshold_shift_of_all_cells_V": {"mean": -0.26, "standard_error": 0.087, "cells": 128, "mean_from_the_stack_with_no_layer": 0.005}, "r2SCAN": {"vacuum_step_hafnia_less_silica_eV": -1.397, "slab_gap_eV": 4.022, "highest_filled_state_shares": {"O": 0.94, "Si": 0.04, "Hf": 0.0, "Ge": 0.0, "Ca": 0.02}, "lowest_empty_state_shares": {"O": 0.4, "Si": 0.0, "Hf": 0.6, "Ge": 0.0, "Ca": 0.0}, "threshold_shift_V": -0.147, "largest_force_left_eV_per_angstrom": 0.108, "dopants": {"Ca": {"effective_coordination_number": 4.44, "oxygen_bond_angstrom": 2.376, "share_of_its_oxygens_on_Si": 0.64, "share_of_its_oxygens_on_Hf": 0.27}, "Ge": {"effective_coordination_number": 4.09, "oxygen_bond_angstrom": 1.773, "share_of_its_oxygens_on_Si": 0.29, "share_of_its_oxygens_on_Hf": 0.52}}, "Si_O_Si_bridges": 45, "oxygens_on_one_Si": 7, "O_O_bonds": 0}, "structure_from_the_learned_potentials": {"cell_angstrom": [10.5, 10.5, 29.0], "elements": "O Si Si Si O O O Si O O O O O O O Si O O Si Si O O Si O O Si O O Si O Si O Si O Si O O O Si O O O O O Si Si O O O Si O O O O Si O O Si O O O O O Si O Si O Si Si Si O O O O O Hf O Hf O O Hf Hf Hf Hf Hf O O O Hf O O O O Hf O Hf O O O O O O O O O O O O O Hf O Hf Hf O Hf Hf O O O O Hf Hf O O O Hf O O Hf O Hf Hf Hf O O O Hf O O O O Hf O O Ge Ge O O O Ca O O Ge O O O Ge O Ge O Ca O O Ge O O", "tags": "1110101001101010110001001000111010000111111011110110101010000101001110101111211111112121212222212212122212221221222111112111222111222211221221211111111111111111111111", "positions_angstrom": [[0.733, 7.334, 13.486], [6.719, 8.289, 10.48], [2.062, 6.537, 13.036], [6.634, 8.382, 7.455], [7.929, 0.654, 13.416], [3.826, 2.789, 8.77], [1.033, 5.631, 16.332], [9.465, 2.589, 8.223], [0.504, 2.255, 7.759], [8.781, 6.576, 12.667], [3.143, 10.008, 12.104], [0.215, 10.23, 7.716], [4.93, 8.783, 10.641], [9.564, 5.928, 6.035], [4.497, 8.229, 13.411], [0.152, 10.073, 6.081], [0.278, 3.068, 11.615], [6.547, 2.491, 10.122], [8.408, 1.641, 5.786], [4.251, 2.934, 7.23], [5.741, 6.997, 7.457], [3.201, 1.84, 13.664], [5.97, 5.375, 7.378], [7.142, 5.053, 6.314], [8.092, 7.3, 9.968], [5.689, 0.572, 6.048], [8.088, 7.968, 6.912], [10.138, 7.206, 8.346], [10.459, 1.718, 10.796], [1.514, 5.152, 12.43], [6.304, 4.035, 10.283], [8.391, 1.663, 7.421], [3.585, 3.281, 10.298], [6.766, 9.087, 8.897], [2.854, 0.858, 6.094], [1.548, 0.157, 5.422], [4.211, 0.313, 5.378], [1.196, 1.043, 9.938], [9.685, 6.94, 9.89], [7.256, 4.689, 11.466], [4.734, 4.313, 10.761], [9.442, 9.073, 13.3], [2.157, 4.027, 10.209], [4.683, 4.481, 6.931], [9.942, 7.724, 12.607], [3.908, 8.555, 11.925], [6.324, 7.114, 11.58], [9.315, 2.172, 9.751], [3.076, 2.492, 6.169], [6.765, 10.118, 12.968], [10.309, 5.439, 10.311], [6.43, 4.784, 8.814], [10.348, 7.909, 11.033], [9.149, 4.119, 7.826], [7.28, 6.052, 12.323], [2.651, 0.53, 7.704], [2.826, 7.336, 11.827], [9.586, 7.378, 6.812], [9.504, 0.503, 5.387], [8.792, 3.213, 5.387], [6.974, 1.133, 5.197], [3.763, 1.868, 11.145], [6.045, 9.573, 6.542], [3.834, 0.928, 12.508], [5.433, 1.809, 7.085], [8.686, 4.574, 6.332], [9.951, 0.549, 11.728], [9.465, 0.172, 13.206], [0.884, 4.493, 11.112], [1.196, 0.878, 8.338], [5.422, 0.528, 12.732], [10.424, 8.464, 5.915], [8.511, 2.786, 20.01], [3.012, 0.321, 18.011], [1.286, 2.815, 20.159], [8.348, 6.805, 18.511], [10.176, 1.344, 21.987], [3.18, 4.206, 19.749], [4.897, 8.0, 20.082], [1.557, 5.346, 19.62], [4.978, 1.633, 18.317], [10.173, 4.262, 19.743], [10.164, 9.527, 19.67], [6.649, 9.468, 19.661], [6.676, 5.123, 23.376], [4.792, 5.371, 19.626], [4.927, 9.075, 23.74], [5.0, 2.825, 20.133], [4.928, 7.707, 22.27], [4.717, 1.782, 16.344], [3.172, 3.873, 21.79], [6.676, 6.591, 21.981], [10.179, 3.872, 21.793], [10.176, 5.122, 23.379], [3.174, 1.344, 21.985], [8.325, 1.514, 18.321], [4.923, 3.826, 23.741], [1.429, 9.072, 23.742], [8.357, 5.321, 19.955], [10.175, 6.592, 21.986], [4.88, 0.132, 19.865], [1.428, 3.825, 23.753], [1.425, 1.015, 23.803], [8.426, 1.018, 23.801], [10.205, 0.58, 18.281], [8.422, 6.27, 23.8], [6.683, 3.871, 21.793], [4.927, 1.016, 23.795], [6.649, 5.603, 18.073], [4.926, 2.457, 22.269], [6.683, 9.12, 21.787], [1.432, 1.603, 18.509], [1.425, 7.707, 22.267], [1.425, 6.268, 23.8], [8.427, 7.709, 22.268], [1.222, 6.962, 18.157], [3.232, 10.394, 15.27], [1.584, 8.019, 19.905], [10.326, 3.285, 17.913], [3.983, 8.641, 17.847], [10.176, 10.369, 23.373], [3.253, 9.459, 19.719], [6.775, 8.13, 18.161], [8.797, 1.644, 16.359], [3.178, 6.592, 21.985], [6.678, 10.372, 23.372], [10.178, 9.121, 21.786], [8.395, 0.031, 19.874], [6.615, 4.214, 19.657], [8.376, 7.998, 20.185], [1.425, 2.46, 22.276], [8.428, 2.461, 22.274], [3.175, 10.368, 23.372], [8.431, 3.826, 23.751], [1.492, 0.078, 19.961], [10.098, 5.718, 18.268], [3.175, 5.121, 23.377], [6.68, 1.343, 21.982], [5.437, 6.902, 15.972], [4.928, 6.269, 23.803], [8.429, 9.075, 23.743], [5.063, 6.916, 18.164], [3.175, 9.12, 21.785], [3.256, 5.99, 17.41], [5.755, 7.531, 14.382], [2.704, 5.293, 15.826], [3.305, 3.732, 15.501], [1.501, 1.718, 16.307], [1.607, 8.457, 16.817], [6.586, 4.716, 15.916], [2.955, 6.252, 14.376], [7.183, 9.587, 11.441], [2.933, 9.522, 16.69], [6.648, 0.406, 18.123], [10.314, 3.585, 15.134], [6.518, 5.972, 13.801], [3.214, 1.826, 15.439], [8.578, 5.449, 16.354], [10.07, 4.61, 16.563], [6.795, 8.947, 14.119], [5.706, 0.605, 9.866], [6.649, 2.955, 18.077], [9.97, 8.152, 18.213], [10.325, 1.895, 15.577], [0.001, 0.83, 14.234], [3.149, 2.856, 18.321]]}, "structure_after_r2SCAN": {"cell_angstrom": [10.5, 10.5, 29.0], "elements": "O Si Si Si O O O Si O O O O O O O Si O O Si Si O O Si O O Si O O Si O Si O Si O Si O O O Si O O O O O Si Si O O O Si O O O O Si O O Si O O O O O Si O Si O Si Si Si O O O O O Hf O Hf O O Hf Hf Hf Hf Hf O O O Hf O O O O Hf O Hf O O O O O O O O O O O O O Hf O Hf Hf O Hf Hf O O O O Hf Hf O O O Hf O O Hf O Hf Hf Hf O O O Hf O O O O Hf O O Ge Ge O O O Ca O O Ge O O O Ge O Ge O Ca O O Ge O O", "tags": "1110101001101010110001001000111010000111111011110110101010000101001110101111211111112121212222212212122212221221222111112111222111222211221221211111111111111111111111", "positions_angstrom": [[0.76, 7.412, 13.439], [6.734, 8.35, 10.466], [2.09, 6.65, 12.944], [6.634, 8.382, 7.455], [7.936, 0.746, 13.37], [3.826, 2.789, 8.77], [1.104, 5.899, 16.161], [9.465, 2.589, 8.223], [0.504, 2.255, 7.759], [8.789, 6.651, 12.657], [3.12, 10.116, 12.056], [0.215, 10.23, 7.716], [4.939, 8.87, 10.601], [9.564, 5.928, 6.035], [4.505, 8.389, 13.33], [0.152, 10.073, 6.081], [0.334, 3.098, 11.621], [6.576, 2.52, 10.152], [8.408, 1.641, 5.786], [4.251, 2.934, 7.23], [5.741, 6.997, 7.457], [3.253, 2.092, 13.482], [5.97, 5.375, 7.378], [7.142, 5.053, 6.314], [8.1, 7.326, 9.979], [5.689, 0.572, 6.048], [8.088, 7.968, 6.912], [10.138, 7.206, 8.346], [10.484, 1.762, 10.788], [1.568, 5.234, 12.389], [6.317, 4.061, 10.288], [8.391, 1.663, 7.421], [3.597, 3.326, 10.275], [6.766, 9.087, 8.897], [2.854, 0.858, 6.094], [1.548, 0.157, 5.422], [4.211, 0.313, 5.378], [1.209, 1.07, 9.932], [9.69, 6.966, 9.893], [7.273, 4.752, 11.445], [4.746, 4.348, 10.753], [9.463, 9.151, 13.292], [2.17, 4.07, 10.184], [4.683, 4.481, 6.931], [9.952, 7.799, 12.588], [3.893, 8.674, 11.853], [6.324, 7.188, 11.564], [9.334, 2.235, 9.762], [3.076, 2.492, 6.169], [6.775, 10.21, 12.916], [10.317, 5.47, 10.324], [6.43, 4.784, 8.814], [10.355, 7.96, 11.013], [9.149, 4.119, 7.826], [7.296, 6.121, 12.287], [2.651, 0.53, 7.704], [2.824, 7.452, 11.727], [9.586, 7.378, 6.812], [9.504, 0.503, 5.387], [8.792, 3.213, 5.387], [6.974, 1.133, 5.197], [3.794, 1.886, 11.044], [6.045, 9.573, 6.542], [3.846, 1.021, 12.439], [5.433, 1.809, 7.085], [8.686, 4.574, 6.332], [9.938, 0.58, 11.677], [9.464, 0.247, 13.164], [0.911, 4.535, 11.106], [1.196, 0.878, 8.338], [5.426, 0.603, 12.668], [10.424, 8.464, 5.915], [8.556, 3.196, 19.773], [3.009, 0.622, 17.751], [1.348, 3.222, 19.921], [8.408, 7.176, 18.277], [10.238, 1.793, 21.751], [3.238, 4.611, 19.486], [4.973, 8.414, 19.867], [1.597, 5.744, 19.436], [5.05, 1.998, 18.098], [10.238, 4.662, 19.507], [10.22, 9.914, 19.434], [6.705, 9.841, 19.417], [6.738, 5.572, 23.139], [4.874, 5.758, 19.464], [4.99, 9.524, 23.504], [5.07, 3.225, 19.9], [4.99, 8.156, 22.033], [4.792, 2.078, 16.131], [3.234, 4.321, 21.554], [6.738, 7.04, 21.745], [10.242, 4.321, 21.556], [10.238, 5.57, 23.142], [3.236, 1.792, 21.748], [8.383, 1.885, 18.11], [4.986, 4.275, 23.504], [1.491, 9.52, 23.505], [8.423, 5.731, 19.748], [10.237, 7.04, 21.749], [4.918, 0.522, 19.608], [1.49, 4.274, 23.516], [1.488, 1.463, 23.566], [8.488, 1.467, 23.565], [10.257, 0.944, 18.043], [8.485, 6.718, 23.563], [6.745, 4.319, 21.556], [4.989, 1.465, 23.558], [6.725, 5.949, 17.878], [4.989, 2.906, 22.032], [6.746, 9.569, 21.55], [1.486, 1.973, 18.285], [1.488, 8.155, 22.031], [1.487, 6.717, 23.563], [8.489, 8.157, 22.031], [1.255, 7.309, 17.948], [3.292, 10.702, 15.057], [1.631, 8.425, 19.669], [10.402, 3.648, 17.685], [3.992, 8.937, 17.635], [10.238, 10.817, 23.136], [3.299, 9.837, 19.48], [6.816, 8.487, 17.925], [8.829, 2.055, 16.146], [3.24, 7.041, 21.749], [6.741, 10.821, 23.135], [10.24, 9.57, 21.549], [8.453, 0.432, 19.65], [6.691, 4.597, 19.443], [8.432, 8.418, 19.938], [1.488, 2.908, 22.04], [8.49, 2.91, 22.038], [3.238, 10.817, 23.135], [8.494, 4.275, 23.515], [1.55, 0.489, 19.749], [10.142, 6.099, 18.05], [3.237, 5.57, 23.14], [6.742, 1.792, 21.746], [5.404, 7.08, 15.856], [4.99, 6.717, 23.566], [8.492, 9.524, 23.506], [5.124, 7.248, 17.968], [3.238, 9.569, 21.548], [3.314, 6.183, 17.313], [5.759, 7.64, 14.257], [2.779, 5.531, 15.707], [3.35, 3.981, 15.317], [1.54, 2.037, 16.093], [1.683, 8.675, 16.502], [6.618, 4.826, 15.836], [3.051, 6.441, 14.241], [7.203, 9.656, 11.405], [2.96, 9.806, 16.451], [6.719, 0.77, 17.896], [10.387, 3.874, 14.866], [6.504, 6.059, 13.748], [3.268, 2.117, 15.251], [8.619, 5.707, 16.147], [10.126, 4.898, 16.297], [6.817, 9.037, 14.058], [5.692, 0.66, 9.82], [6.698, 3.326, 17.834], [10.037, 8.533, 17.987], [10.37, 2.194, 15.352], [0.006, 0.969, 14.147], [3.22, 3.189, 18.11]]}, "run_times": ["melt and quench of 2 cells with the learned potential PET-MAD, 64 runs (166 atoms): 2,285 to 4,811 s each on 4 vCPUs (AMD EPYC, Intel Xeon).", "r²SCAN relaxation, 128 runs (166 atoms): 95 to 694 s each on 16 vCPUs (AMD EPYC, Intel Xeon).", "HSE06 single point, 4 runs (166 atoms): 393 to 558 s each on 16 vCPUs (AMD EPYC)."]}